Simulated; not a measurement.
{"formula": "Li4Mn3Fe3Te2O16", "space_group": "Cm", "property": "orbital make-up of the electronic states", "method": {"name": "r²SCAN+U (U = 1.7 eV on Mn and 2.5 eV on Fe), with Löwdin's projections of the states", "program": "our DFT code", "known_error": "In our tests on eleven compounds of Cr to Ni, VASP's U, which acts on other orbitals than our DFT code's, gave the d states 1 to 9 points more of the valence edge, in one made the lowest empty state another band's, and moved the d states' centre up by up to 0.4 eV and the anion's p down by up to 0.6 in the five where those were compared, while another choice of orbitals often changes a share by 10 to 60% of itself."}, "notes": ["Our DFT code projects the states on free atoms' orbitals, made orthogonal by Löwdin's method, and our own script averages over energy, so counts and shares are approximate.", "A shell's centre is the mean energy of the middle 80% of its filled states, over all its element's atoms, and its marks are the means around their 10% and 90% points. Its count includes its share of the bonds, so a formally empty shell has one too.", "What a shell has below the lowest energy that is counted, as in the 2s bands of N, O and F, is left out, so its count can be short.", "Energies are from the valence-band top, and states are counted down to −12 eV, or −17 for Te 5s. A shell may have gaps between its marks, so its centre is a mean and needn't be a level. Weight in a distant band can pull a mark far out, and the centre too.", "The U lowers the filled states of the shell that it acts on and raises the empty ones, so these figures depend on its size.", "The shares of the highest filled and the lowest empty state are means over any states that are degenerate with them. Those within 0.3 eV can differ, since a flatter band nearby can outweigh that state.", "The rest of the states lies in shells that aren't named, such as most elements' outer s, or in no orbital, as between the atoms. Most metals' empty p shells aren't projected on, so their neighbours' counts and shares take in part of that weight.", "These states are calculated without spin–orbit coupling, which would split Te 5p.", "The remaining notes are on the crystal's structure and ground state.", "In our tests on oxides, the gap in r²SCAN with a U missed measured ones by 0.5 eV on average, and was about as often too wide as too narrow.", "r²SCAN+U can choose the wrong magnetic order, or give one to a crystal that really has none."], "caution": "The crystal's structure or ground state is in some doubt; see the notes after the results.", "values": {"filled_shells": {"Mn 3d": {"electrons_per_atom": 5.0, "centre_eV": -4.31, "lower_mark_eV": -6.9, "upper_mark_eV": -1.6}, "Fe 3d": {"electrons_per_atom": 5.8, "centre_eV": -5.95, "lower_mark_eV": -8.5, "upper_mark_eV": -1.7}, "Te 5s": {"electrons_per_atom": 0.7, "centre_eV": -11.61, "lower_mark_eV": -11.8, "upper_mark_eV": -9.2}, "Te 5p": {"electrons_per_atom": 1.3, "centre_eV": -7.42, "lower_mark_eV": -8.4, "upper_mark_eV": -5.1}, "O 2p": {"electrons_per_atom": 5.1, "centre_eV": -4.61, "lower_mark_eV": -7.5, "upper_mark_eV": -2.5}}, "shares_within_0.3_eV_of_the_valence_band_top_percent": {"Mn 3d": 44, "O 2p": 33, "Fe 3d": 16, "Te 5s": 1, "the rest": 5}, "shares_within_0.3_eV_of_the_conduction_band_bottom_percent": {"Mn 3d": 45, "O 2p": 34, "Fe 3d": 9, "Te 5s": 3, "Te 5p": 1, "the rest": 9}, "shares_of_the_highest_filled_state_percent": {"Mn 3d": 45, "O 2p": 35, "Fe 3d": 16, "the rest": 4}, "shares_of_the_lowest_empty_state_percent": {"Mn 3d": 32, "O 2p": 30, "Fe 3d": 16, "Te 5s": 8, "Te 5p": 1, "the rest": 14}, "other_spins_edge_below_the_valence_band_top_eV": 1.23, "other_spins_edge_above_the_conduction_band_bottom_eV": 0.88, "top_and_bottom_have_opposite_spins": false}, "structure": {"cell": {"a": 10.279, "b": 5.973, "c": 9.753, "beta": 89.33}, "sites": [["Li", "2a", 0, 0, 0], ["Li", "2a", 0.0005, 0, 0.5001], ["Li", "2a", 0.3291, 0, 0.4313], ["Li", "2a", 0.6743, 0, 0.9297], ["Mn", "2a", 0.8325, 0, 0.23], ["Mn", "4b", 0.4144, 0.2451, 0.7276], ["Fe", "2a", 0.1693, 0, 0.7359], ["Fe", "4b", 0.089, 0.255, 0.2288], ["Te", "2a", 0.3446, 0, 1.0002], ["Te", "2a", 0.6583, 0, 0.5017], ["O", "2a", -0.011, 0, 0.8114], ["O", "2a", 0.1798, 0, 0.1076], ["O", "2a", 0.3406, 0, 0.6349], ["O", "2a", 0.4909, 0, 0.8726], ["O", "2a", 0.516, 0, 0.3659], ["O", "2a", 0.6658, 0, 0.1273], ["O", "2a", 0.8155, 0, 0.607], ["O", "2a", 1.0069, 0, 0.3138], ["O", "4b", 0.0737, 0.2595, 0.6037], ["O", "4b", 0.2325, 0.2756, 0.378], ["O", "4b", 0.2697, 0.2224, 0.8736], ["O", "4b", 0.4217, 0.2382, 0.1069]], "relaxed_in": "r²SCAN+U (U = 1.7 eV on Mn and 2.5 eV on Fe)", "starting_structure": "a calculated one from the Materials Project"}, "ground_state": {"method": "r²SCAN+U", "program": "our DFT code", "energy_above_hull_meV_per_atom": 33, "magnetic_order": "ferrimagnetic", "kind_of_order_is_decided_in_this_method": false}, "notes_on_the_results": {"notes": ["The remaining notes are on the crystal's structure and ground state.", "The magnetic order is undecided, since the lowest states are too close to rank with confidence.", "The electrons with a U may settle in several states, and this is the lowest that a search found in this cell."]}, "run_times": {"this_property": ["Our DFT code, r²SCAN+U single point with density of states (28 atoms, 108 k-points, 726-point k-mesh for the density of states, spin-polarised): 7.3 min on 16 vCPUs (Intel Xeon)."]}}